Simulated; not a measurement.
{"fragment": "Ir(C2H4)2", "formula": "IrC4H8", "face": "IrSi(011)", "about": "Part of a network of reactions for the thermal atomic layer deposition of IrSi on itself. The slab was cut from the crystal at rev-vdW-DF2's lattice (a = 5.556, b = 3.295, c = 6.265 Å), and is 7.4 Å thick, with its lowest 50% of atoms held and Si outermost. In rev-vdW-DF2 it had the lowest surface energy, by only 1 to 3%, of 38 endings of 9 low-index faces that aren't polar, each in its smallest cell, at chemical potentials midway between those of the film's equilibria with its two neighbouring solids. In rev-vdW-DF2's tests of this slab with Cl, CO and an adatom, a finer k-mesh than the energies' moved an energy of adsorption by up to 0.03 eV (1.6%), and more held layers by 0.07 eV (4.1%), where the percentages are of those energies' mean size.", "method": "Plane-wave PAW DFT. rev-vdW-DF2 made the structures and vibrations, from starts that learned potentials proposed, and r²SCAN+rVV10, optB88-vdW and RPBE are single points on those structures. optB88-vdW is close kin to rev-vdW-DF2, so their agreement shows little, and RPBE has no dispersion, so it binds large fragments too weakly. A star marks what is adsorbed. Each fragment is alone in its cell on a clean face, where a film that grows is crowded and rough. Energies are electronic, with no zero-point energy unless they say so. The slab is Ir48Si48, with its lowest 48 atoms held, in a cell of 1.57 nm² by 25 Å, with a dipole correction. Its k-mesh is 2×2 shifted for structures and 2×2 shifted for energies, which are extrapolated from a Gaussian smearing of 0.2 eV. Each energy had a search for lower electronic states. rev-vdW-DF2's also tested for a magnet, and the other methods have spin only where it found one. Free molecules and solids were relaxed in rev-vdW-DF2 too, in cells and meshes of their own, and each method has one cutoff for them and the slab. Atoms count as bonded within 1.22 times the sum of their covalent radii plus 0.1 Å, and hollows of different stacking aren't told apart. Wavenumbers are with the slab held still, so by the reduced mass the stretch of a bond to one of its atoms is too low, by up to about half where that atom is much the lighter.", "search": "The learned potential PET-MAD relaxed 112 starts, which were made by docking it at random sites. It then tried 96 changes to the lowest. Another learned potential relaxed 144 more starts. DFT relaxed 5 of the proposed structures.", "known_errors": ["Against 9 binding energies of H, O and small molecules on Ru, Rh and Ir, derived from measurements, the mean absolute error was 0.33 eV (29% of the mean size) in rev-vdW-DF2, 0.49 (43%) in r²SCAN+rVV10, 0.33 (29%) in optB88-vdW and 0.29 (25%) in RPBE. In rev-vdW-DF2, all of them were too strong. RPBE's error is mostly that of NH₃ and two alkanes, which it binds too weakly or not at all. In rev-vdW-DF2, 7 differences between them of over 0.2 eV (0.61 on average) were 25% off, and 100% had the right sign. So rev-vdW-DF2 missed our pass mark (0.2 eV and 25%, with differences under 50% off and 85% right in sign). Trends between faces are barely tested. No measured case had a halogen, a precursor or a large ligand, or was on Mo or a compound.", "In all 26 whole reactions that were checked against tabulated enthalpies (of metal halides, carbonyls and RuO₄), all four methods put the way from the gaseous precursor to the film too far uphill, by a mean 1.6 to 1.9 eV a molecule (47% to 57% of the mean size). Their spread doesn't show this error, and how it's shared among the steps is unknown.", "A random 75 early fragments were searched again, about three times as hard and from another seed. In rev-vdW-DF2 that found a state over 0.1 eV lower (3% of a mean formation energy) in 6 of them, by at most 0.8 eV. The larger ones among them had had about 50 to 65 starts on PET-MAD, where later ones have 112."], "first_starts_that_became_something_else_on_PET-MAD": {"Ir(C2H4)* + C2H4*": 1}, "formation_energy_eV": {"reaction": "Ir(solid) + 4 CH4(g) → Ir(C2H4)2* + 4 H2(g)", "rev-vdW-DF2": 2.85, "r²SCAN+rVV10": 2.92, "optB88-vdW": 2.86, "RPBE": 3.88, "range": "1.03 eV, 33% of their mean size (0.07 eV without RPBE)", "signs": "agree"}, "in_rev-vdW-DF2": {"bonded": "Ir to 2 Ir and 2 Si", "bonds_to_the_slab_Å": {"Ir1–Si(s)": [2.35, 2.35], "Ir1–Ir(s)": [2.75, 2.8]}, "own_bonds_Å": {"Ir1–C2": 2.19, "Ir1–C5": 2.17, "C2–C5": 1.42, "Ir1–C8": 2.15, "Ir1–C11": 2.18, "C8–C11": 1.42}, "bader_charge_e": -0.4, "bader_charges_e": {"Ir1": -0.27, "C2": -0.1, "C5": -0.09, "C8": -0.1, "C11": -0.1}, "work_function_eV": {"clean": 4.95, "with_it": 4.59}, "d_band_centre_of_the_bonded_atoms_when_clean_eV": -2.11, "largest_move_of_a_slab_atom_Å": 0.2, "wavenumbers_cm-1": "51 64 74 80 129 133 156 187 219 383 398 475 481 713 736 797 807 866 892 939 945 967 968 1178 1183 1185 1188 1409 1421 1469 1479 2989 3007 3010 3028 3072 3086 3093 3113", "poses_and_their_eV_above_it_on_the_structures_mesh": [["Ir to 2 Ir and 2 Si", 0.0], ["Ir to 4 Ir and 2 Si", 0.01], ["Ir to 4 Ir and 2 Si", 0.04], ["Ir to 2 Ir and 2 Si", 0.05], ["Ir to 4 Ir and 2 Si; C to 1 Ir", 0.44]], "structure_Å": "Ir1 0.00 0.00 1.54; C2 -1.19 1.27 2.88; H3 -0.56 1.73 3.65; H4 -1.81 1.97 2.31; C5 -1.60 -0.08 3.00; H6 -2.54 -0.40 2.53; H7 -1.30 -0.67 3.87; C8 1.38 -0.20 3.18; H9 2.24 0.44 2.99; H10 0.90 -0.04 4.16; C11 1.27 -1.46 2.54; H12 2.06 -1.81 1.87; H13 0.67 -2.25 3.00; Ir(s) 1.04 -0.43 -0.97; Ir(s) -1.56 0.58 -0.71; Si(s) 0.42 1.83 0.12; Si(s) -0.87 -1.66 0.14"}, "run_times": ["a search for a fragment's poses with the learned potential PET-MAD (109 atoms): 968 s on 16 vCPUs (Intel Xeon).", "relaxations with a learned potential, and not DFT (109 atoms): 28 s on one shared H100.", "rev-vdW-DF2 relaxation of a slab, 6 runs (96 to 109 atoms): 55 to 763 s each on 16 vCPUs (AMD EPYC, Intel Xeon).", "rev-vdW-DF2 single point on a slab, with a search for lower electronic states, 4 runs (96 to 109 atoms): 29 to 277 s each on 16 vCPUs (AMD EPYC).", "r²SCAN+rVV10 single point on a slab, with a search for lower electronic states, 2 runs (96 to 109 atoms): 116 to 149 s each on 16 vCPUs (AMD EPYC).", "optB88-vdW single point on a slab, with a search for lower electronic states, 2 runs (96 to 109 atoms): 31 to 54 s each on 16 vCPUs (AMD EPYC, Intel Xeon).", "RPBE single point on a slab, with a search for lower electronic states, 2 runs (96 to 109 atoms): 21 to 36 s each on 16 vCPUs (AMD EPYC).", "rev-vdW-DF2 force constants of an adsorbate by finite differences in the DFT code, 3 runs (109 atoms): 635 to 1,242 s each on 16 vCPUs (AMD EPYC)."]}